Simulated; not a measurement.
{"formula": "Si2BAs", "space_group": "I-42d", "property": "orbital make-up of the electronic states", "method": {"name": "r²SCAN, with Löwdin's projections of the states", "program": "our DFT code", "known_error": "In our tests on 61 crystals, our DFT code and VASP agreed within 0.05 eV on a centre and 1 point on a share nine times in ten, but another choice of orbitals often changes a share by 10 to 60% of itself, and typically moves a centre by 0.1 eV, or by 0.3 for an early metal's d and 0.7 for a metal's p."}, "notes": ["Our DFT code projects the states on free atoms' orbitals, made orthogonal by Löwdin's method, and our own script averages over energy, so counts and shares are approximate.", "A shell's centre is the mean energy of the middle 80% of its filled states, over all its element's atoms, and its marks are the means around their 10% and 90% points. Its count includes its share of the bonds, so a formally empty shell has one too.", "Energies are from the valence-band top, and states are counted down to −17 eV. A shell may have gaps between its marks, so its centre is a mean and needn't be a level. Weight in a distant band can pull a mark far out, and the centre too.", "The shares of the highest filled and the lowest empty state are means over any states that are degenerate with them. Those within 0.3 eV can differ, since a flatter band nearby can outweigh that state.", "The rest of the states lies in shells that aren't named, such as most elements' outer s, or in no orbital, as between the atoms."], "caution": "The crystal's structure or ground state is in some doubt; see the notes after the results.", "values": {"filled_shells": {"Si 3p": {"electrons_per_atom": 2.4, "centre_eV": -4.68, "lower_mark_eV": null, "upper_mark_eV": -1.6}, "B 2p": {"electrons_per_atom": 3.0, "centre_eV": -3.71, "lower_mark_eV": -8.4, "upper_mark_eV": -1.2}, "As 4s": {"electrons_per_atom": 1.5, "centre_eV": -11.9, "lower_mark_eV": -13.8, "upper_mark_eV": -6.2}, "As 4p": {"electrons_per_atom": 3.6, "centre_eV": -4.13, "lower_mark_eV": -8.5, "upper_mark_eV": -1.4}}, "shares_within_0.3_eV_of_the_valence_band_top_percent": {"B 2p": 41, "As 4p": 33, "Si 3p": 22, "the rest": 4}, "shares_within_0.3_eV_of_the_conduction_band_bottom_percent": {"Si 3p": 62, "As 4s": 16, "B 2p": 3, "As 4p": 3, "the rest": 16}, "shares_of_the_highest_filled_state_percent": {"B 2p": 44, "As 4p": 33, "Si 3p": 19, "the rest": 4}, "shares_of_the_lowest_empty_state_percent": {"Si 3p": 65, "As 4s": 18, "the rest": 17}}, "structure": {"cell": {"a": 5.085, "c": 10.044}, "sites": [["Si", "8d", 0.188, 0.25, 0.125], ["B", "4a", 0, 0, 0], ["As", "4b", 0, 0, 0.5]], "relaxed_in": "r²SCAN", "starting_structure": "a calculated one from the Alexandria database"}, "ground_state": {"method": "r²SCAN", "program": "our DFT code", "energy_above_hull_meV_per_atom": 20, "magnetic_order": "none"}, "notes_on_the_results": {"notes": ["Part of Si 3p lies far down, among the s bands, which pull its lower mark down to −11.0 eV, so that isn't given as a value.", "The remaining notes are on the crystal's structure and ground state.", "In r²SCAN, a gap as narrow as this crystal's is often half the real one, or less."]}, "run_times": {"this_property": ["Our DFT code, r²SCAN single point with density of states (8 atoms, 7×7×7 k-mesh, 12×12×12 k-mesh for the density of states): 15 s on 16 vCPUs (Intel Xeon)."]}}